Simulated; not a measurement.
{"formula": "TmTe", "space_group": "Fm-3m", "property": "the gap and the moments in HISS, a hybrid with two range separations", "method": {"name": "a middle-range hybrid, starting from the crystal as relaxed in r²SCAN+U (U = 5 eV on Tm)", "program": "dft", "run_in": "HISS", "in_general": "HISS has exact exchange only at middle range (Lucero et al., 2012). Spin–orbit coupling and zero-point motion are left out. Allowing for those, in our tests it usually beat HSE06 in main-group semiconductors above 1.5 eV (tetrahedral ones mostly within 0.3), copper and silver halides, and wide-gap ionic crystals, though there it stays too narrow. Narrower gaps were too wide, and transition-metal oxides' by up to 3 eV. The DFT code gives the levels and the moments, and our own scripts find the band edges among them.", "caveats": ["Spin–orbit coupling, which is left out, may narrow this gap. In our tests on 257 tellurides, pooled over methods from PBE and r²SCAN to hybrids and G₀W₀, it took 0.2 eV off the gap in the median, and up to 0.6.", "The authors of HISS fitted its three parameters partly to the band gaps of a small set of solids, and this crystal may have been among them.", "Its ground states have the 4f electrons of Tm in the valence, without multiplets, so a moment is a spin moment alone. The real Tm²⁺ ion also has a larger orbital moment."]}, "notes": ["The DFT code calculated the crystal as relaxed in r²SCAN+U, with no atom moved and in its magnetic order, in HISS, which has exact exchange only at middle range, on PBE: at most 36%, where two electrons are 0.8 Å apart, and none where they meet or are far apart."], "values": {"band_gap_by_HISS_in_eV": 1.19, "excess_of_the_least_direct_gap_over_the_band_gap_by_HISS_in_eV": 0.49}, "structure": {"cell": {"a": 6.372}, "sites": [["Tm", "4a", 0, 0, 0], ["Te", "4b", 0.5, 0.5, 0.5]], "relaxed_in": "r²SCAN+U (U = 5 eV on Tm)", "starting_structure": "a measured one from the Crystallography Open Database"}, "notes_on_the_results": {"notes": ["Band gap (HISS): 1.19 eV, from the top of the valence bands at Γ in the minority spin to the bottom of the conduction bands at X in the other. The least direct gap within one spin is 1.69 eV, at X. Spin–orbit coupling, which is left out, may narrow this gap. In our tests on 257 tellurides, pooled over methods from PBE and r²SCAN to hybrids and G₀W₀, it took 0.2 eV off the gap in the median, and up to 0.6. r²SCAN+U's own gap is 0.45 eV, and its least direct gap within one spin is 0.90 eV.", "Moments in HISS: Tm 1.01 (1.01 before) μB, with a net moment of 1.00 μB per formula unit."]}, "run_times": {"this_calculation": ["HISS single point with band energies (2 atoms, 5×5×5 k-mesh, bands at 3 k-points, spin-polarised): 79 s on 16 vCPUs (Intel Xeon)."]}}